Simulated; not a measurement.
{"material": "amorphous SiO₂/largely crystalline HfO₂ with an oxide layer of 75% Gd and 25% Ra", "family": "dipole layers between amorphous silica and largely crystalline hafnia", "design": {"dopant": "Gd", "codopant": "Ra", "share": 25}, "added_cations_1e14_per_cm2": {"Gd": 5.44, "Ra": 1.81}, "method": "Learned potentials made this structure. NEP89 quenched the two films, and PET-MAD relaxed them, and then, with every mass set to 25 u, melted the middle of the stack at 5000 K, held it at 3200 K for 4.5 ps, cooled it to 1400 K in 9 ps and then to 100 K, and relaxed it. r²SCAN in VASP at 420 eV (PAW, Γ point, dipole correction) then relaxed it for up to 12 steps, towards 0.12 eV/Å. Atoms tagged 0 stayed where the potentials put them, and those tagged 2 moved as one body. A threshold shift is the vacuum step of a blank, which is the same stack with a layer of HfO₂, less this stack's. The learned potential is poor for open 4f shells, so it melted Y in place of Gd, and only the DFT relaxation tells the two apart. There Gd is trivalent, with its 4f electrons held in the core, so their levels are left out of the gap. Our DFT code has no PAW file of Eu, Gd or Yb with 4f in the core, so VASP calculated these cells. The undoped ones are our DFT code's.", "check_against_measurements": "This method missed its check: for six elements, differences between mean shifts were 0.32 V off, where 0.25 was allowed and predicting no change gives 0.44. That supports a large change's direction, and not its size. The other quantities are unchecked. Measured with Gd alone, in other stacks: about −0.35 V from a cap of unknown dose, though +0.11 V without the gate's silicon overlayer (Caraveo-Frescas et al., Applied Physics Letters, 2012). No measured shift was compared for Ra.", "limits": "There is no silicon channel, gate metal or fixed charge, and the layer was put at the interface by hand. The potentials have no explicit long-range electrostatics. PET-MAD's energies favour large dipoles more than r²SCAN's do, so it probably exaggerates differences between layers. The slab's free faces can set its gap. The melt's height is fixed by an assumed volume for each oxide, which the added thickness mostly repeats.", "note": "This is one small glass. Its step scatters from glass to glass by 0.6 to 1.2 V, depending on the layer, so only the mean of many is a prediction. A state's shares are of its weight inside VASP's PAW spheres, and another division would give other shares.", "zero_of_the_shifts": "The blank only adds HfO₂ to HfO₂, which should shift nothing, yet its vacuum step lies 0.26 ± 0.05 V from that of the stack with no layer, for an unknown cause. So the zero of these shifts is unsure by about that much, and those from the blank were mostly more negative than the measured ones.", "threshold_shift_of_all_cells_V": {"mean": -0.665, "standard_error": 0.073, "cells": 128, "mean_from_the_stack_with_no_layer": -0.4}, "r2SCAN": {"vacuum_step_hafnia_less_silica_eV": -1.339, "slab_gap_eV": 3.926, "highest_filled_state_shares": {"Si": 0.0, "O": 0.91, "Hf": 0.07, "Gd": 0.02, "Ra": 0.0}, "lowest_empty_state_shares": {"Si": 0.0, "O": 0.14, "Hf": 0.86, "Gd": 0.0, "Ra": 0.0}, "threshold_shift_V": -0.287, "largest_force_left_eV_per_angstrom": 0.067, "dopants": {"Gd": {"effective_coordination_number": 4.97, "oxygen_bond_angstrom": 2.276, "share_of_its_oxygens_on_Si": 0.46, "share_of_its_oxygens_on_Hf": 0.54}, "Ra": {"effective_coordination_number": 6.18, "oxygen_bond_angstrom": 2.819, "share_of_its_oxygens_on_Si": 0.33, "share_of_its_oxygens_on_Hf": 0.67}}, "Si_O_Si_bridges": 42, "oxygens_on_one_Si": 12, "O_O_bonds": 0}, "structure_from_the_learned_potentials": {"cell_angstrom": [10.5, 10.5, 30.0], "elements": "Si Si O O Si O O Si O Si Si Si O O O O Si Si O O O O Si O O O O O Si O Si O O O O O Si O Si O Si O O O O O O O O O Si O Si Si Si Si O Si O O O O O Si Si O O O O O O Si O O O O O O Hf O O O O O Hf O O Hf O Hf O O Hf O O O Hf Hf O Hf Hf O O Hf O O O O Hf Hf O Hf Hf Hf O O O O Hf O O O O O O O Hf O Hf Hf O O Hf O O O O Hf Hf Hf O Hf O O Gd O O O O Gd Gd O Gd Ra O O O Gd O Gd O Ra O", "tags": "1001111011100101110100101010010110101001110001111110100011100001001110101122122121122222211111211212222112122221212111122211111121222121212111221111111111111111111", "positions_angstrom": [[9.348, 5.809, 14.282], [10.06, 7.42, 6.537], [2.42, 7.739, 7.676], [3.282, 8.194, 10.087], [9.286, 1.736, 12.476], [0.669, 3.386, 9.707], [7.057, 6.247, 10.094], [6.4, 3.985, 7.084], [4.898, 9.974, 10.414], [2.925, 8.241, 13.799], [6.368, 1.844, 12.898], [7.18, 6.887, 6.231], [9.618, 8.591, 7.589], [1.711, 8.971, 14.577], [2.889, 2.609, 8.6], [0.226, 9.559, 9.887], [0.012, 4.121, 10.956], [7.625, 4.797, 9.802], [6.654, 5.325, 6.141], [1.041, 5.213, 11.553], [2.307, 5.9, 5.88], [6.117, 7.909, 5.5], [5.203, 3.504, 11.022], [0.992, 3.598, 7.074], [4.199, 4.49, 10.23], [8.722, 7.001, 5.671], [9.487, 7.23, 15.065], [6.251, 1.048, 8.648], [8.091, 9.01, 7.954], [6.749, 3.709, 10.636], [3.432, 8.661, 8.526], [2.286, 0.156, 10.86], [2.403, 6.851, 13.164], [0.709, 1.144, 8.521], [10.241, 3.02, 12.156], [4.889, 4.062, 7.653], [1.732, 5.373, 13.043], [2.571, 5.163, 8.354], [4.986, 8.916, 6.125], [9.027, 8.816, 11.882], [1.462, 0.017, 9.429], [6.546, 0.922, 11.557], [0.806, 8.001, 5.633], [0.138, 6.085, 7.298], [6.625, 2.439, 6.502], [6.224, 6.539, 15.593], [5.425, 3.237, 12.652], [8.296, 5.85, 13.068], [9.829, 0.813, 13.665], [9.14, 4.73, 10.377], [3.458, 9.519, 11.045], [2.778, 10.134, 8.518], [9.294, 9.799, 10.615], [1.266, 2.675, 8.409], [3.678, 4.028, 8.72], [6.469, 0.862, 7.023], [6.916, 8.571, 13.96], [5.743, 7.493, 14.365], [5.781, 1.233, 14.23], [7.447, 4.266, 8.283], [7.717, 10.283, 6.967], [4.834, 8.659, 7.732], [3.55, 8.438, 5.439], [5.667, 0.865, 10.165], [1.484, 5.181, 7.128], [7.299, 7.582, 7.717], [9.188, 0.857, 11.096], [8.08, 9.429, 9.542], [9.88, 9.788, 16.063], [5.354, 0.035, 6.098], [4.257, 8.082, 14.763], [2.321, 7.546, 6.061], [0.884, 4.572, 17.124], [7.783, 0.924, 20.924], [3.707, 4.381, 24.51], [6.152, 7.875, 24.558], [0.621, 1.073, 17.295], [6.472, 6.124, 22.746], [7.589, 0.876, 23.026], [1.166, 7.828, 17.279], [3.751, 6.12, 22.55], [10.018, 0.562, 19.76], [5.003, 8.019, 20.214], [9.006, 9.623, 22.549], [7.589, 4.375, 23.032], [8.96, 7.876, 24.507], [3.706, 0.876, 24.501], [2.34, 7.873, 23.028], [6.147, 0.871, 24.551], [1.185, 7.717, 19.341], [2.975, 0.466, 16.164], [10.419, 7.974, 20.95], [9.024, 9.348, 20.435], [8.128, 5.605, 18.412], [8.953, 0.878, 24.502], [4.806, 10.183, 18.608], [1.426, 9.678, 16.451], [10.254, 6.123, 24.135], [2.608, 4.172, 13.567], [2.34, 4.375, 23.032], [5.005, 9.621, 24.129], [6.471, 2.626, 22.743], [1.226, 9.624, 22.748], [1.662, 4.423, 18.893], [2.784, 2.624, 18.745], [6.151, 4.37, 24.561], [7.725, 7.8, 20.9], [8.999, 2.629, 22.549], [5.003, 6.122, 24.137], [2.337, 0.875, 23.03], [3.75, 2.631, 22.551], [8.96, 6.28, 20.318], [7.592, 7.873, 23.031], [3.93, 2.503, 20.475], [1.221, 6.123, 22.74], [2.719, 6.233, 18.925], [2.026, 9.681, 18.966], [0.393, 2.986, 19.772], [9.05, 2.545, 20.437], [8.958, 4.381, 24.507], [3.753, 9.621, 22.545], [1.22, 2.624, 22.74], [2.519, 0.974, 20.866], [8.143, 4.356, 20.819], [2.959, 4.346, 20.817], [9.492, 7.864, 18.767], [1.342, 1.156, 19.125], [5.038, 0.768, 20.847], [10.252, 9.623, 24.137], [4.058, 6.272, 20.418], [0.902, 7.871, 24.557], [0.896, 0.875, 24.559], [5.002, 2.624, 24.136], [5.45, 5.397, 19.258], [0.9, 4.371, 24.558], [8.058, 2.483, 18.679], [3.709, 7.874, 24.5], [3.816, 9.642, 20.322], [10.251, 2.624, 24.134], [6.695, 4.12, 18.287], [5.51, 2.699, 19.223], [6.371, 0.804, 19.267], [6.476, 9.622, 22.738], [8.999, 6.126, 22.549], [4.949, 1.417, 16.19], [0.371, 5.338, 14.007], [4.666, 2.094, 10.426], [8.714, 4.796, 15.398], [6.723, 0.794, 17.119], [6.62, 4.7, 14.497], [7.25, 7.354, 11.83], [5.664, 6.444, 13.113], [9.924, 6.28, 17.089], [6.243, 7.868, 17.88], [2.592, 7.894, 20.898], [6.003, 3.682, 16.473], [7.89, 2.426, 13.081], [8.894, 0.592, 17.459], [0.267, 5.748, 19.551], [9.127, 9.205, 14.136], [7.774, 9.833, 18.886], [1.095, 2.741, 15.037], [3.539, 9.145, 12.586]]}, "structure_after_r2SCAN": {"cell_angstrom": [10.5, 10.5, 30.0], "elements": "Si Si O O Si O O Si O Si Si Si O O O O Si Si O O O O Si O O O O O Si O Si O O O O O Si O Si O Si O O O O O O O O O Si O Si Si Si Si O Si O O O O O Si Si O O O O O O Si O O O O O O Hf O O O O O Hf O O Hf O Hf O O Hf O O O Hf Hf O Hf Hf O O Hf O O O O Hf Hf O Hf Hf Hf O O O O Hf O O O O O O O Hf O Hf Hf O O Hf O O O O Hf Hf Hf O Hf O O Gd O O O O Gd Gd O Gd Ra O O O Gd O Gd O Ra O", "tags": "1001111011100101110100101010010110101001110001111110100011100001001110101122122121122222211111211212222112122221212111122211111121222121212111221111111111111111111", "positions_angstrom": [[9.499, 5.782, 14.243], [10.06, 7.42, 6.537], [2.42, 7.739, 7.676], [3.291, 8.205, 10.089], [9.344, 1.777, 12.466], [0.684, 3.403, 9.7], [7.044, 6.252, 10.065], [6.4, 3.985, 7.084], [4.913, 9.977, 10.391], [2.995, 8.252, 13.784], [6.405, 1.864, 12.905], [7.18, 6.887, 6.231], [9.618, 8.591, 7.589], [1.787, 8.979, 14.569], [2.889, 2.609, 8.6], [0.243, 9.556, 9.869], [0.016, 4.163, 10.931], [7.608, 4.797, 9.798], [6.654, 5.325, 6.141], [1.004, 5.315, 11.483], [2.307, 5.9, 5.88], [6.117, 7.909, 5.5], [5.183, 3.504, 11.04], [0.992, 3.598, 7.074], [4.186, 4.483, 10.228], [8.722, 7.001, 5.671], [9.651, 7.216, 15.002], [6.251, 1.048, 8.648], [8.091, 9.01, 7.954], [6.724, 3.715, 10.624], [3.432, 8.661, 8.526], [2.298, 0.163, 10.858], [2.442, 6.9, 13.096], [0.709, 1.144, 8.521], [10.282, 3.07, 12.142], [4.889, 4.062, 7.653], [1.81, 5.412, 12.924], [2.571, 5.163, 8.354], [4.986, 8.916, 6.125], [9.085, 8.852, 11.874], [1.472, 0.024, 9.43], [6.555, 0.923, 11.568], [0.806, 8.001, 5.633], [0.138, 6.085, 7.298], [6.625, 2.439, 6.502], [6.342, 6.569, 15.62], [5.445, 3.233, 12.653], [8.44, 5.837, 13.034], [9.911, 0.88, 13.667], [9.126, 4.718, 10.348], [3.482, 9.531, 11.044], [2.778, 10.134, 8.518], [9.32, 9.827, 10.603], [1.266, 2.675, 8.409], [3.678, 4.028, 8.72], [6.469, 0.862, 7.023], [6.98, 8.594, 13.976], [5.826, 7.494, 14.388], [5.872, 1.311, 14.287], [7.447, 4.266, 8.283], [7.717, 10.283, 6.967], [4.834, 8.659, 7.732], [3.55, 8.438, 5.439], [5.68, 0.87, 10.172], [1.484, 5.181, 7.128], [7.299, 7.582, 7.717], [9.237, 0.888, 11.086], [8.1, 9.455, 9.535], [10.035, 9.761, 16.087], [5.354, 0.035, 6.098], [4.319, 8.049, 14.739], [2.321, 7.546, 6.061], [1.13, 4.567, 17.098], [8.012, 1.003, 20.902], [3.964, 4.429, 24.464], [6.409, 7.923, 24.511], [0.86, 1.098, 17.25], [6.729, 6.171, 22.699], [7.846, 0.923, 22.979], [1.368, 7.838, 17.269], [4.008, 6.168, 22.503], [10.245, 0.622, 19.734], [5.194, 8.066, 20.166], [9.263, 9.671, 22.502], [7.846, 4.422, 22.985], [9.217, 7.924, 24.46], [3.963, 0.924, 24.454], [2.598, 7.92, 22.981], [6.404, 0.919, 24.504], [1.411, 7.738, 19.316], [3.153, 0.4, 16.15], [10.653, 7.997, 20.927], [9.272, 9.384, 20.385], [8.332, 5.663, 18.42], [9.211, 0.925, 24.456], [5.013, 10.272, 18.585], [1.589, 9.68, 16.445], [10.511, 6.171, 24.088], [2.748, 4.204, 13.293], [2.598, 4.422, 22.985], [5.262, 9.669, 24.083], [6.728, 2.673, 22.697], [1.483, 9.672, 22.701], [1.883, 4.453, 18.864], [3.014, 2.652, 18.71], [6.408, 4.418, 24.515], [7.974, 7.858, 20.87], [9.256, 2.676, 22.503], [5.26, 6.17, 24.091], [2.594, 0.923, 22.984], [4.007, 2.679, 22.505], [9.192, 6.331, 20.288], [7.849, 7.921, 22.985], [4.147, 2.537, 20.44], [1.478, 6.171, 22.694], [2.92, 6.26, 18.91], [2.23, 9.712, 18.945], [0.626, 3.018, 19.73], [9.289, 2.591, 20.41], [9.215, 4.429, 24.461], [4.011, 9.669, 22.499], [1.477, 2.672, 22.694], [2.746, 1.019, 20.822], [8.388, 4.407, 20.81], [3.172, 4.38, 20.791], [9.717, 7.934, 18.77], [1.564, 1.192, 19.077], [5.26, 0.814, 20.821], [10.51, 9.671, 24.09], [4.262, 6.322, 20.386], [1.159, 7.919, 24.511], [1.154, 0.923, 24.512], [5.26, 2.672, 24.09], [5.652, 5.424, 19.291], [1.158, 4.419, 24.511], [8.267, 2.582, 18.69], [3.967, 7.922, 24.453], [4.038, 9.688, 20.275], [10.508, 2.672, 24.088], [6.892, 4.182, 18.309], [5.725, 2.741, 19.207], [6.602, 0.865, 19.264], [6.734, 9.67, 22.691], [9.257, 6.173, 22.502], [5.069, 1.454, 16.312], [0.517, 5.293, 13.978], [4.664, 2.088, 10.433], [8.871, 4.782, 15.378], [6.926, 0.875, 17.134], [6.738, 4.688, 14.523], [7.333, 7.346, 11.827], [5.77, 6.432, 13.143], [10.139, 6.266, 17.053], [6.543, 7.932, 17.909], [2.81, 7.943, 20.872], [6.153, 3.752, 16.53], [7.932, 2.452, 13.028], [9.108, 0.692, 17.415], [0.47, 5.782, 19.475], [9.222, 9.226, 14.146], [8.012, 9.917, 18.882], [1.346, 2.738, 14.904], [3.596, 9.189, 12.588]]}, "run_times": ["melt and quench of 2 cells with the learned potential PET-MAD, 64 runs (163 atoms): 2,218 to 5,334 s each on 4 vCPUs (AMD EPYC, Intel Xeon).", "r²SCAN relaxation in VASP, 128 runs (163 atoms): 1,166 to 4,806 s each on 16 vCPUs (AMD EPYC, Intel Xeon).", "HSE06 single point in VASP, 4 runs (163 atoms): 1,309 to 2,585 s each on 16 vCPUs (AMD EPYC, Intel Xeon)."]}